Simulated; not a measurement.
{"formula": "KInBr3", "space_group": "P-3", "property": "Seebeck coefficient against doping and temperature", "of": {"carriers": "holes"}, "method": {"name": "Boltzmann equation at a constant relaxation time, on r²SCAN's bands with spin–orbit coupling and without rVV10", "program": "The DFT code and BoltzTraP2 26.3.1", "known_error": "In our only tests with gaps over 1 eV in r²SCAN, on three oxides and TiCoSb, whose gaps reach 2.2 eV, it fell short of all 14 measured coefficients, typically by a third. Our checks add no k-points between the lines that a note describes, so a value can occasionally be off by several times what they show, above all where many bands cross near an edge, as in a supercell."}, "notes": ["Each mass is that of one parabolic band with as many holes and the same conductivity or Seebeck coefficient.", "The values without an axis are for grains of all orientations side by side.", "While one sign of carrier conducts, the coefficient depends on how the relaxation time changes with energy, and not on its length. The second set of values has scattering in proportion to the density of states, which in doped crystals missed measurements by more, nearly always falling short, and sometimes had the wrong sign.", "The highest power factor is sought among the dopings of 10¹⁷ to 10²¹ per cm³ that give the coefficient the carriers' own sign, and leave the Fermi level within 0.5 eV of the gap.", "Doping only moves the Fermi level in the static crystal's bands, which is crude at 10²¹ per cm³. Phonon drag and polarons are left out, and whether the crystal can be so doped or so heated isn't calculated.", "The remaining notes are on the crystal's structure and ground state.", "The gap of a halide in r²SCAN+rVV10 is typically 25 to 35% too narrow, by our tests."], "values": {"net_doping_per_cm3": [1e+18, 1e+19, 1e+20, 1e+21], "seebeck_coefficient_microvolt_per_K": {"300 K": [628, 429, 234, 68], "600 K": [694, 496, 298, 103], "900 K": [720, 521, 322, 118]}, "seebeck_coefficient_with_scattering_by_density_of_states_microvolt_per_K": {"300 K": [594, 396, 200, 19], "600 K": [662, 463, 265, 78], "900 K": [704, 505, 307, 115]}, "seebeck_coefficient_by_axis_microvolt_per_K": {"a": {"300 K": [621, 423, 226, 48], "600 K": [680, 482, 283, 85], "900 K": [706, 508, 309, 104]}, "c": {"300 K": [724, 528, 346, 162], "600 K": [782, 584, 384, 166], "900 K": [774, 576, 376, 161]}}, "conductivity_over_relaxation_time_1e18_per_ohm_m_s": {"300 K": [0.0083, 0.083, 0.81, 6.0], "600 K": [0.0058, 0.058, 0.56, 4.3], "900 K": [0.0041, 0.04, 0.4, 3.1]}, "conductivity_over_relaxation_time_by_axis_1e18_per_ohm_m_s": {"a": {"300 K": [0.012, 0.12, 1.1, 7.4], "600 K": [0.0074, 0.074, 0.72, 4.9], "900 K": [0.0049, 0.049, 0.47, 3.5]}, "c": {"300 K": [0.0015, 0.015, 0.16, 3.2], "600 K": [0.0024, 0.025, 0.25, 2.9], "900 K": [0.0024, 0.024, 0.24, 2.4]}}, "fermi_level_below_the_valence_band_top_eV": {"300 K": [-0.13, -0.07, -0.01, 0.1], "600 K": [-0.32, -0.2, -0.08, 0.07], "900 K": [-0.53, -0.35, -0.17, 0.03]}, "conductivity_mass_in_electron_masses": {"300 K": [3.4, 3.4, 3.5, 4.7], "600 K": [4.9, 4.9, 5.0, 6.6], "900 K": [6.9, 7.0, 7.1, 9.0]}, "seebeck_mass_in_electron_masses": {"300 K": [2.8, 2.8, 2.8, 2.3], "600 K": [2.4, 2.4, 2.3, 1.9], "900 K": [1.9, 1.9, 1.9, 1.5]}, "highest_power_factor_over_relaxation_time_1e10_W_per_m_K2_s": {"300 K": 4.9, "600 K": 6.7, "900 K": 5.9}, "doping_at_that_power_factor_per_cm3": {"300 K": 2e+20, "600 K": 4e+20, "900 K": 4e+20}, "seebeck_coefficient_at_that_power_factor_microvolt_per_K": {"300 K": 166, "600 K": 190, "900 K": 199}, "gap_of_these_bands_eV": 2.81}, "structure": {"cell": {"a": 8.469, "c": 10.733}, "sites": [["K", "2c", 0, 0, 0.2379], ["K", "2d", "1/3", "2/3", 0.3714], ["In", "2d", "1/3", "2/3", 0.7428], ["In", "2d", "1/3", "2/3", 0.997], ["Br", "6g", 0.086, 0.3898, 0.1243], ["Br", "6g", 0.0956, 0.3811, 0.6193]], "relaxed_in": "r²SCAN+rVV10", "starting_structure": "a calculated one from the Materials Project"}, "ground_state": {"method": "r²SCAN+rVV10", "program": "dft", "energy_above_hull_meV_per_atom": 0, "magnetic_order": "none"}, "notes_on_the_results": {"notes": ["The bands have a gap of 2.81 eV, against a gap of 2.82 eV without spin–orbit coupling.", "Within 0.3 eV of their top, the valence bands have maxima at Γ (one valley) and at A (one valley, 0.08 eV lower). Valleys with a barrier of under 15 meV between them count as one. Where two bands cross, the interpolation can make the crossing look like a valley.", "The sums count the calculated bands' states within 1.2 eV of the band edges, with BoltzTraP2's limit on the Fermi function's argument (fd._FD_XMAX) set to 60. For the second set, our script finds the mean squared velocity at each energy in bins of 0.005 meV, on up to eight randomly shifted k-meshes.", "BoltzTraP2 interpolated the bands from 194 k-points that symmetry leaves distinct, and misses further points near the edges by about 1 meV. The crystal's lattice planes lie up to 10.7 Å apart, so each k-point near a band edge was put on a line of 16 across the zone, at right angles to those planes. As a check, the sums were repeated with lines of half as many, and with a Fourier series that is smoother from one line to the next, each time with other random shifts. That changes the given tables of Seebeck coefficients and conductivities by 1% or less, with a coefficient's size taken as at least 86 μV/K and at most 500."]}, "run_times": {"this_property": ["r²SCAN single point (20 atoms, 18 k-points): 10 s on 4 vCPUs (AMD EPYC).", "r²SCAN single point (20 atoms, 72 k-points): 9 s on 16 vCPUs (AMD EPYC).", "r²SCAN single point with band energies, 2 runs (20 atoms, 18 k-points): 9 s (bands at 14 k-points) and 15 s (bands at 37 k-points) on 16 vCPUs (AMD EPYC).", "r²SCAN single point with band energies (20 atoms, 18 k-points, bands at 7 k-points): 14 s on 4 vCPUs (AMD EPYC).", "r²SCAN+SOC single point with band energies, 2 runs (20 atoms, 18 k-points): 17 s (bands at 16 k-points) and 41 s (bands at 43 k-points) on 16 vCPUs (AMD EPYC).", "r²SCAN+SOC single point with band energies (20 atoms, 18 k-points, bands at 169 k-points): 7.7 min on 16 vCPUs (Intel Xeon).", "BoltzTraP2, band interpolation and Boltzmann transport, 3 runs (20 atoms, 16 bands): from 17 s to 22 s (both of those: 194 irreducible k-points) on 4 vCPUs (AMD EPYC), summing to 57 s.", "BoltzTraP2, band interpolation and search for valleys (20 atoms, 16 bands, 31 irreducible k-points): 2 s on 4 vCPUs (AMD EPYC).", "Together these used 2.5 vCPU-hours."]}}